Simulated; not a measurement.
{"material": "amorphous SiO₂/largely crystalline HfO₂ with an oxide layer of 75% W and 25% Mo", "family": "dipole layers between amorphous silica and largely crystalline hafnia", "design": {"dopant": "W", "codopant": "Mo", "share": 25}, "added_cations_1e14_per_cm2": {"Mo": 1.81, "W": 5.44}, "method": "Learned potentials made this structure. NEP89 quenched the two films, and PET-MAD relaxed them, and then, with every mass set to 25 u, melted the middle of the stack at 5000 K, held it at 3200 K for 4.5 ps, cooled it to 1400 K in 9 ps and then to 100 K, and relaxed it. r²SCAN at 500 eV (PAW, Γ point, dipole correction) then relaxed it for up to 12 steps, towards 0.12 eV/Å. Atoms tagged 0 stayed where the potentials put them, and those tagged 2 moved as one body. The undoped stacks' and crystalline oxides' values were calculated beforehand in the DFT code, with the same PAW files. A threshold shift is the vacuum step of a blank, which is the same stack with a layer of HfO₂, less this stack's.", "check_against_measurements": "This method missed its check: for six elements, differences between mean shifts were 0.32 V off, where 0.25 was allowed and predicting no change gives 0.44. That supports a large change's direction, and not its size. The other quantities are unchecked. No measured shift was compared for Mo. No measured shift was compared for W.", "limits": "There is no silicon channel, gate metal or fixed charge, and the layer was put at the interface by hand. The potentials have no explicit long-range electrostatics. PET-MAD's energies favour large dipoles more than r²SCAN's do, so it probably exaggerates differences between layers. The slab's free faces can set its gap. The melt's height is fixed by an assumed volume for each oxide, which the added thickness mostly repeats.", "note": "This is one small glass. Its step scatters from glass to glass by 0.6 to 1.2 V, depending on the layer, so only the mean of many is a prediction. A state's shares are as the DFT code divides it among the atoms, and another division would give other shares.", "zero_of_the_shifts": "The blank only adds HfO₂ to HfO₂, which should shift nothing, yet its vacuum step lies 0.26 ± 0.05 V from that of the stack with no layer, for an unknown cause. So the zero of these shifts is unsure by about that much, and those from the blank were mostly more negative than the measured ones. This layer's mean shift is negative from the blank and positive from the stack with no layer, so the calculation doesn't show which way it moves a threshold.", "threshold_shift_of_all_cells_V": {"mean": -0.197, "standard_error": 0.074, "cells": 125, "mean_from_the_stack_with_no_layer": 0.069}, "r2SCAN": {"vacuum_step_hafnia_less_silica_eV": -1.432, "slab_gap_eV": 2.83, "highest_filled_state_shares": {"O": 0.96, "Si": 0.0, "Hf": 0.03, "W": 0.01, "Mo": 0.0}, "lowest_empty_state_shares": {"O": 0.38, "Si": 0.0, "Hf": 0.01, "W": 0.12, "Mo": 0.49}, "threshold_shift_V": 0.425, "largest_force_left_eV_per_angstrom": 0.268, "dopants": {"Mo": {"effective_coordination_number": 3.68, "oxygen_bond_angstrom": 1.774, "share_of_its_oxygens_on_Si": 0.0, "share_of_its_oxygens_on_Hf": 0.33}, "W": {"effective_coordination_number": 4.53, "oxygen_bond_angstrom": 1.842, "share_of_its_oxygens_on_Si": 0.07, "share_of_its_oxygens_on_Hf": 0.55}}, "Si_O_Si_bridges": 47, "oxygens_on_one_Si": 2, "O_O_bonds": 0}, "structure_from_the_learned_potentials": {"cell_angstrom": [10.5, 10.5, 31.0], "elements": "O Si O Si O O O O O O Si O Si O O O O Si O Si O O O Si O O Si O O O O Si Si Si O O Si O Si O O O O O O O Si Si Si O Si O Si Si O Si O O O O Si O Si Si O O O O O O Si O O Hf O O Hf Hf Hf Hf O Hf O O Hf O Hf Hf Hf Hf O Hf O O O Hf O O Hf Hf O O O O O O O O O O O Hf Hf O O O O O Hf O Hf Hf O Hf Hf O O O Hf O O O O O O O Hf O O O O O O O O O O O O W O O O W O O O O W O O O O O O Mo W O W O O Mo W O O O", "tags": "01110011101001001010010001100110000011100011000111010000011110111111101121121222211212222111122112211222212212121121222121121112222112111112121111111111111111111111111111111111", "positions_angstrom": [[3.092, 1.121, 7.725], [0.277, 8.666, 11.519], [5.391, 5.913, 9.859], [5.821, 9.093, 10.951], [2.183, 6.984, 5.934], [3.866, 6.94, 7.974], [1.748, 2.193, 9.758], [10.189, 8.207, 10.061], [2.85, 0.772, 11.672], [9.058, 6.115, 8.643], [2.816, 9.863, 10.852], [5.565, 9.463, 7.566], [1.804, 0.98, 8.69], [0.224, 5.732, 10.584], [3.583, 2.873, 5.911], [0.832, 9.074, 6.572], [9.433, 1.468, 10.086], [8.568, 6.41, 7.132], [1.977, 10.094, 9.488], [7.041, 9.083, 8.128], [3.903, 4.361, 8.208], [10.387, 7.491, 12.56], [1.005, 6.893, 8.245], [4.42, 4.039, 6.694], [9.868, 6.897, 6.243], [5.77, 7.729, 11.783], [6.818, 1.288, 11.843], [9.535, 0.22, 5.564], [8.294, 2.97, 8.193], [0.523, 2.021, 12.102], [4.302, 9.39, 10.482], [8.001, 0.454, 6.097], [0.483, 0.132, 6.299], [3.167, 1.306, 6.12], [6.786, 10.088, 5.359], [8.024, 4.979, 6.51], [2.986, 5.025, 11.775], [7.11, 5.608, 11.949], [8.211, 4.49, 12.29], [7.524, 7.674, 7.374], [7.779, 2.079, 5.918], [0.487, 0.898, 7.746], [6.885, 8.954, 9.722], [7.689, 3.863, 13.756], [7.997, 10.326, 7.626], [5.934, 3.531, 6.9], [3.774, 6.914, 6.33], [8.232, 2.522, 9.761], [1.987, 2.122, 11.371], [1.91, 8.759, 11.613], [7.532, 3.424, 6.842], [4.461, 5.473, 12.257], [3.947, 5.738, 9.081], [5.308, 9.598, 5.969], [4.627, 8.132, 5.618], [0.841, 7.464, 6.721], [4.285, 0.281, 5.552], [6.854, 1.774, 10.268], [6.322, 10.266, 11.928], [10.109, 10.071, 11.886], [9.744, 1.117, 11.652], [4.343, 5.45, 5.866], [10.365, 6.732, 9.386], [5.687, 6.159, 11.451], [8.386, 3.706, 10.882], [1.79, 5.638, 12.661], [2.831, 3.41, 11.826], [2.849, 5.61, 10.247], [8.344, 1.394, 12.447], [1.712, 0.873, 5.487], [0.282, 5.962, 12.2], [5.803, 2.227, 12.697], [3.653, 3.065, 23.634], [9.627, 10.216, 21.707], [7.282, 8.758, 18.396], [8.853, 8.311, 25.589], [1.262, 8.078, 20.089], [10.15, 3.06, 25.217], [2.239, 8.313, 24.116], [4.902, 3.061, 25.219], [6.374, 10.061, 23.827], [6.553, 1.362, 20.304], [7.723, 7.934, 22.012], [8.902, 6.56, 23.631], [1.438, 1.357, 20.057], [8.853, 1.313, 25.589], [10.15, 6.56, 25.217], [10.151, 10.06, 25.218], [7.487, 1.31, 24.113], [1.302, 4.811, 20.315], [5.12, 1.335, 21.895], [3.898, 3.007, 21.533], [4.992, 4.818, 21.666], [8.902, 10.059, 23.632], [3.604, 8.313, 25.592], [6.334, 4.824, 20.154], [2.501, 8.315, 21.835], [3.604, 4.817, 25.593], [2.238, 4.814, 24.117], [6.586, 8.278, 20.35], [10.147, 8.093, 21.752], [0.794, 4.811, 25.639], [3.604, 1.314, 25.592], [8.854, 4.812, 25.59], [1.125, 6.562, 23.828], [2.476, 8.729, 18.578], [8.904, 3.061, 23.631], [6.047, 8.31, 25.637], [2.527, 1.351, 21.999], [6.375, 3.06, 23.828], [2.553, 6.43, 20.048], [4.901, 10.06, 25.218], [9.055, 2.556, 18.278], [1.242, 4.809, 15.38], [6.046, 1.31, 25.64], [5.379, 2.969, 20.038], [1.124, 3.061, 23.83], [1.125, 10.063, 23.829], [7.488, 4.81, 24.114], [0.804, 9.983, 20.62], [2.237, 1.312, 24.118], [3.928, 6.632, 21.517], [7.974, 6.455, 20.05], [7.487, 8.311, 24.114], [4.032, 10.159, 21.533], [6.266, 5.714, 15.692], [7.857, 1.419, 21.91], [3.653, 10.062, 23.634], [4.901, 6.56, 25.217], [6.374, 6.56, 23.827], [3.653, 6.564, 23.633], [8.305, 9.884, 20.281], [10.224, 4.912, 21.842], [0.796, 8.311, 25.641], [10.421, 1.563, 21.655], [4.915, 0.228, 17.524], [9.153, 3.144, 21.535], [7.749, 4.892, 21.946], [2.472, 4.783, 22.019], [0.796, 1.31, 25.641], [8.306, 3.937, 16.977], [6.046, 4.81, 25.639], [8.465, 10.119, 16.578], [6.045, 3.108, 15.963], [1.895, 1.081, 17.947], [7.891, 3.231, 19.89], [4.355, 4.166, 14.54], [3.779, 1.549, 14.732], [0.149, 2.771, 16.932], [5.124, 2.541, 14.436], [5.417, 6.659, 19.997], [2.513, 3.148, 20.031], [3.225, 0.333, 19.847], [4.727, 4.771, 16.598], [7.456, 1.127, 18.343], [10.466, 6.446, 20.071], [3.328, 3.496, 16.919], [8.902, 5.958, 15.225], [8.85, 9.769, 18.348], [1.257, 5.037, 18.162], [6.338, 0.808, 15.077], [5.042, 8.343, 21.791], [10.406, 3.239, 19.755], [6.053, 8.807, 15.964], [5.673, 10.075, 20.15], [1.498, 3.955, 16.8], [3.058, 10.23, 17.709], [3.772, 6.179, 16.615], [7.758, 4.734, 15.446], [9.95, 0.793, 18.803], [5.614, 4.772, 18.159], [6.464, 10.319, 16.516], [9.119, 6.516, 21.486], [10.158, 8.614, 18.541], [9.666, 4.973, 12.772], [2.775, 9.764, 16.097]]}, "structure_after_r2SCAN": {"cell_angstrom": [10.5, 10.5, 31.0], "elements": "O Si O Si O O O O O O Si O Si O O O O Si O Si O O O Si O O Si O O O O Si Si Si O O Si O Si O O O O O O O Si Si Si O Si O Si Si O Si O O O O Si O Si Si O O O O O O Si O O Hf O O Hf Hf Hf Hf O Hf O O Hf O Hf Hf Hf Hf O Hf O O O Hf O O Hf Hf O O O O O O O O O O O Hf Hf O O O O O Hf O Hf Hf O Hf Hf O O O Hf O O O O O O O Hf O O O O O O O O O O O O W O O O W O O O O W O O O O O O Mo W O W O O Mo W O O O", "tags": "01110011101001001010010001100110000011100011000111010000011110111111101121121222211212222111122112211222212212121121222121121112222112111112121111111111111111111111111111111111", "positions_angstrom": [[3.092, 1.121, 7.725], [0.295, 8.65, 11.521], [5.396, 5.889, 9.848], [5.829, 9.041, 10.941], [2.183, 6.984, 5.934], [3.866, 6.94, 7.974], [1.722, 2.192, 9.748], [10.185, 8.196, 10.071], [2.826, 0.764, 11.659], [9.058, 6.115, 8.643], [2.824, 9.853, 10.841], [5.565, 9.463, 7.566], [1.804, 0.98, 8.69], [0.243, 5.726, 10.582], [3.583, 2.873, 5.911], [0.832, 9.074, 6.572], [9.421, 1.424, 10.083], [8.568, 6.41, 7.132], [1.991, 10.091, 9.475], [7.041, 9.083, 8.128], [3.903, 4.361, 8.208], [10.413, 7.476, 12.564], [1.005, 6.893, 8.245], [4.42, 4.039, 6.694], [9.868, 6.897, 6.243], [5.723, 7.689, 11.783], [6.833, 1.214, 11.838], [9.535, 0.22, 5.564], [8.294, 2.97, 8.193], [0.508, 2.026, 12.094], [4.325, 9.415, 10.488], [8.001, 0.454, 6.097], [0.483, 0.132, 6.299], [3.167, 1.306, 6.12], [6.786, 10.088, 5.359], [8.024, 4.979, 6.51], [3.002, 5.002, 11.777], [7.14, 5.608, 11.889], [8.237, 4.488, 12.234], [7.524, 7.674, 7.374], [7.779, 2.079, 5.918], [0.487, 0.898, 7.746], [6.88, 8.894, 9.709], [7.66, 3.8, 13.641], [7.997, 10.326, 7.626], [5.934, 3.531, 6.9], [3.774, 6.914, 6.33], [8.239, 2.496, 9.753], [1.965, 2.114, 11.357], [1.93, 8.725, 11.577], [7.532, 3.424, 6.842], [4.496, 5.395, 12.262], [3.947, 5.738, 9.081], [5.308, 9.598, 5.969], [4.627, 8.132, 5.618], [0.841, 7.464, 6.721], [4.285, 0.281, 5.552], [6.854, 1.775, 10.29], [6.424, 10.17, 11.906], [10.144, 10.061, 11.888], [9.747, 1.094, 11.652], [4.343, 5.45, 5.866], [10.367, 6.727, 9.388], [5.69, 6.123, 11.438], [8.433, 3.697, 10.842], [1.811, 5.618, 12.669], [2.824, 3.392, 11.794], [2.867, 5.623, 10.263], [8.348, 1.37, 12.448], [1.712, 0.873, 5.487], [0.306, 5.95, 12.2], [5.723, 2.004, 12.718], [3.114, 2.72, 23.271], [9.054, 9.864, 21.336], [6.604, 8.55, 17.905], [8.315, 7.967, 25.225], [0.714, 7.728, 19.729], [9.612, 2.716, 24.853], [1.7, 7.968, 23.752], [4.364, 2.716, 24.855], [5.835, 9.716, 23.463], [6.025, 1.087, 19.937], [7.176, 7.619, 21.638], [8.364, 6.215, 23.268], [0.962, 0.947, 19.676], [8.314, 0.969, 25.225], [9.611, 6.215, 24.853], [9.613, 9.715, 24.854], [6.948, 0.966, 23.75], [0.772, 4.464, 19.953], [4.589, 1.043, 21.526], [3.366, 2.701, 21.173], [4.459, 4.504, 21.312], [8.364, 9.715, 23.268], [3.066, 7.969, 25.229], [5.813, 4.517, 19.821], [1.96, 7.96, 21.48], [3.065, 4.473, 25.229], [1.699, 4.469, 23.754], [6.033, 7.982, 19.961], [9.611, 7.736, 21.425], [0.256, 4.466, 25.276], [3.065, 0.969, 25.228], [8.315, 4.468, 25.226], [0.586, 6.218, 23.464], [1.744, 8.321, 18.073], [8.365, 2.716, 23.267], [5.508, 7.965, 25.273], [2.01, 0.988, 21.61], [5.837, 2.716, 23.464], [2.019, 6.091, 19.681], [4.363, 9.715, 24.854], [8.559, 2.272, 17.94], [0.892, 4.271, 15.065], [5.507, 0.966, 25.276], [4.826, 2.67, 19.66], [0.586, 2.716, 23.466], [0.586, 9.718, 23.465], [6.95, 4.466, 23.75], [0.225, 9.616, 20.268], [1.698, 0.968, 23.754], [3.396, 6.316, 21.152], [7.452, 6.162, 19.673], [6.948, 7.967, 23.75], [3.517, 9.838, 21.175], [5.891, 5.405, 15.432], [7.343, 1.039, 21.531], [3.114, 9.718, 23.27], [4.362, 6.216, 24.854], [5.835, 6.216, 23.463], [3.115, 6.219, 23.269], [7.791, 9.448, 19.865], [9.687, 4.574, 21.488], [0.257, 7.967, 25.277], [9.882, 1.202, 21.26], [4.309, -0.713, 17.028], [8.64, 2.798, 21.186], [7.22, 4.588, 21.59], [1.938, 4.439, 21.651], [0.257, 0.966, 25.277], [8.028, 3.898, 16.836], [5.507, 4.465, 25.275], [7.964, 9.622, 16.185], [5.83, 2.718, 15.841], [1.553, 0.832, 17.572], [7.357, 2.93, 19.578], [4.09, 3.792, 14.416], [3.483, 1.213, 14.745], [-0.35, 2.354, 16.584], [4.894, 2.127, 14.414], [4.882, 6.354, 19.646], [1.969, 2.782, 19.684], [2.629, -0.22, 19.473], [4.288, 4.508, 16.291], [7.074, 0.828, 18.093], [9.931, 6.095, 19.708], [2.952, 3.22, 16.743], [8.493, 6.055, 15.151], [8.36, 9.512, 17.964], [0.742, 4.632, 17.791], [5.855, 0.281, 14.975], [4.522, 8.031, 21.421], [9.867, 2.904, 19.407], [5.655, 8.102, 15.181], [5.16, 9.796, 19.804], [1.074, 3.467, 16.522], [2.419, 9.772, 17.21], [3.372, 5.932, 16.335], [7.515, 4.684, 15.293], [9.536, 0.438, 18.359], [5.222, 4.496, 17.831], [5.942, 9.436, 16.119], [8.582, 6.186, 21.118], [9.548, 8.248, 18.194], [9.668, 4.978, 12.766], [1.896, 9.449, 15.626]]}, "run_times": ["melt and quench of 2 cells with the learned potential PET-MAD, 64 runs (176 atoms): 2,081 to 5,469 s each on 4 vCPUs (AMD EPYC, Intel Xeon).", "r²SCAN relaxation, 127 runs (176 atoms): 154 to 815 s each on 16 vCPUs (AMD EPYC, Intel Xeon).", "HSE06 single point, 4 runs (176 atoms): 682 to 804 s each on 16 vCPUs (AMD EPYC, Intel Xeon)."]}